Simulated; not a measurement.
{"formula": "Ba4Ag2Au5", "space_group": "P2/m", "property": "Bader charges", "method": {"name": "r²SCAN, with Bader's analysis of the density", "program": "our DFT code", "known_error": "In our tests on over 100 crystals, our DFT code's and VASP's mean charges of an element differed by 0.01 e in the median, and by about 0.3 e at most, in perchlorates, where our DFT code's match a calculation with all the electrons."}, "notes": ["A Bader charge is not an oxidation state: in a salt it's usually smaller, and in an alloy it also counts how the atoms share the space.", "Our own script averages the atoms' charges, and gives any maximum of the density on a bond between two like atoms of a non-metal or metalloid to those atoms.", "Electrons between the atoms, as in an electride, count as an atom's unless the density has a maximum there.", "The values leave out spin–orbit coupling."], "structure": {"cell": {"a": 8.252, "b": 4.247, "c": 9.466, "beta": 92.68}, "sites": [["Ba", "2m", 0.2263, 0, 0.3559], ["Ba", "2m", 0.2617, 0, 0.8699], ["Ag", "2n", 0.4274, 0.5, 0.6239], ["Au", "1b", 0, 0.5, 0], ["Au", "2n", 0.0944, 0.5, 0.627], ["Au", "2n", 0.3982, 0.5, 0.1202]], "relaxed_in": "r²SCAN", "starting_structure": "a calculated one from the Alexandria database"}, "values": {"mean_charges_e": {"Ba": 1.34, "Ag": -0.45, "Au": -0.89}, "mean_basin_volumes_Å3": {"Ba": 27.5, "Ag": 27.6, "Au": 33.3}}, "ground_state": {"method": "r²SCAN", "program": "our DFT code", "energy_above_hull_meV_per_atom": 47, "magnetic_order": "none"}, "run_times": {"this_property": ["Our DFT code, r²SCAN single point with Bader charges (11 atoms, 280 k-points): 22 s on 16 vCPUs (Intel Xeon)."]}}